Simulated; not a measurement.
{"series": "Wet etching of SiH₂(OH)–Si(GeH₃)₃, with 3 further water molecules", "what_changes": "the etchant", "about": "These values are gathered from the members' own records, and the series may have further members that aren't given here. A pair of members is compared in the methods that have both. The methods disagree on it if two put it in opposite orders, each by more than any stated margin, and it's otherwise too close to tell if one is within that margin. Signs are counted likewise. A percentage is null where the mean size is within the margin. Agreement between methods doesn't show that they're right.", "quantities": [{"quantity": "the free-energy barrier at 25 °C, in kJ/mol, as the largest rise from the separate reactants, their complex or an intermediate", "methods_and_checks": ["Each cluster is a free molecule, whose name gives the bond that breaks after a dash, or as atoms 1 and 2 of its SMILES, and one step's rate isn't a film's etch rate. The functionals' values are def2-TZVPD single points by PySCF 2.15.1, in SMD water unless another continuum is named, on B3LYP-D4's structures, which a learned potential proposed, and with B3LYP-D4's vibrations. Any CCSD(T) is Psi4 1.11's DLPNO, with MP2's correction to the basis limit and ωB97M-V's solvation. The separate reactants are the cluster alone, and the etchant with its waters, each at 1 mol/L but for water, which is pure. Every method's barrier is along the path whose top is the lowest found by ωB97M-V, though it may start from a minimum beside that path, and every method's highest free energy is on that same path, which needn't be the lowest by the other methods. These calculations missed their check against measurements. ωB97M-V's barriers are 13 kJ/mol (17%) off on average for molecules in water, and order 49 of 53 clearly different pairs rightly, but its differences are about as far off as the measured ones are large. Against films' etch rates it's 27 kJ/mol (30%) off for Si, Ge and their compounds, and 44 (54%) too low for metals' oxides. It orders only 24 of 35 clear pairs of films rightly, and wrongly makes nitride faster than silica in dilute HF, and Ge slower than Si in H₂O₂.", {"for": ["OH⁻"], "about": "Water's own path also runs in such a bath, so a barrier above water's doesn't mean that this etchant slows the step."}, {"for": ["H₂O₂, as an oxidant", "HO₂⁻, as an oxidant", "peracetic acid, as an oxidant"], "about": "In our oxidations by peroxides, ωB97M-V is on average 14 kJ/mol (about 12% of the barrier) above CCSD(T) at 100 highest saddles whose O–O is over 1.7 Å, by up to 49, but on average level with it at 292 shorter ones. So a barrier with a long O–O is probably too high, and its choice between two mechanisms with unlike O–O lengths is unreliable."}, {"for": ["H₂O₂, as an oxidant", "HO₂⁻, as an oxidant", "peracetic acid, as an oxidant"], "about": "The products' complex is the lowest oxidised form that was found, which may lie further steps beyond the last saddle."}], "members": [{"member": "water", "note": "Direct.", "ωB97M-V": 89.2, "PBE0-D3(BJ)": 83.0, "r²SCAN-D4": 78.8, "LC-ωPBE-D3(BJ)": 101.6, "ωB97M-V in C-PCM": 93.6}, {"member": "OH⁻", "note": "Associative.", "ωB97M-V": 50.7, "PBE0-D3(BJ)": 58.4, "r²SCAN-D4": 52.7, "LC-ωPBE-D3(BJ)": 53.9, "ωB97M-V in C-PCM": 46.6}, {"member": "HF", "note": "Associative.", "ωB97M-V": 61.5, "PBE0-D3(BJ)": 66.2, "r²SCAN-D4": 65.2, "LC-ωPBE-D3(BJ)": 85.9, "ωB97M-V in C-PCM": 72.8}, {"member": "F⁻", "note": "Associative.", "ωB97M-V": 38.6, "PBE0-D3(BJ)": 46.0, "r²SCAN-D4": 37.9, "LC-ωPBE-D3(BJ)": 59.1, "ωB97M-V in C-PCM": 36.9}, {"member": "HF₂⁻", "note": "Associative.", "ωB97M-V": 66.2, "PBE0-D3(BJ)": 66.6, "r²SCAN-D4": 61.1, "LC-ωPBE-D3(BJ)": 75.4, "ωB97M-V in C-PCM": 61.8}, {"member": "H₂O₂, as an oxidant", "note": "Oxidation in several steps.", "ωB97M-V": 97.7, "PBE0-D3(BJ)": 84.9, "r²SCAN-D4": 65.2, "LC-ωPBE-D3(BJ)": 121.2, "ωB97M-V in C-PCM": 93.4}, {"member": "HO₂⁻, as an oxidant", "note": "Oxidation in several steps.", "ωB97M-V": 31.4, "PBE0-D3(BJ)": 37.5, "r²SCAN-D4": 33.2, "LC-ωPBE-D3(BJ)": 50.7, "ωB97M-V in C-PCM": 26.0}, {"member": "peracetic acid, as an oxidant", "note": "Oxidation in several steps.", "ωB97M-V": 79.7, "PBE0-D3(BJ)": 71.0, "r²SCAN-D4": 60.0, "LC-ωPBE-D3(BJ)": 96.5, "ωB97M-V in C-PCM": 92.0}], "agreement": {"margin": 4.0, "all methods": {"on_each_member's_sign": {"agree": 8, "disagree": 0}, "on_each_pair's_order": {"agree": 19, "disagree": 4, "too_close_to_tell": 5}}, "PBE0-D3(BJ) against ωB97M-V": {"on_each_member's_sign": {"agree": 8, "disagree": 0}, "on_each_pair's_order": {"agree": 26, "disagree": 0, "too_close_to_tell": 2}, "mean_difference": -0.175, "mean_absolute_difference_as_percent_of_the_mean_size": 10.5, "mean_absolute_difference_in_changes_between_members_as_percent_of_their_mean_size": 32.8}, "r²SCAN-D4 against ωB97M-V": {"on_each_member's_sign": {"agree": 8, "disagree": 0}, "on_each_pair's_order": {"agree": 23, "disagree": 3, "too_close_to_tell": 2}, "mean_difference": -7.61, "mean_absolute_difference_as_percent_of_the_mean_size": 14.7, "mean_absolute_difference_in_changes_between_members_as_percent_of_their_mean_size": 49.8}, "LC-ωPBE-D3(BJ) against ωB97M-V": {"on_each_member's_sign": {"agree": 8, "disagree": 0}, "on_each_pair's_order": {"agree": 25, "disagree": 2, "too_close_to_tell": 1}, "mean_difference": 16.2, "mean_absolute_difference_as_percent_of_the_mean_size": 25.1, "mean_absolute_difference_in_changes_between_members_as_percent_of_their_mean_size": 30.5}, "ωB97M-V in C-PCM against ωB97M-V": {"on_each_member's_sign": {"agree": 8, "disagree": 0}, "on_each_pair's_order": {"agree": 24, "disagree": 1, "too_close_to_tell": 3}, "mean_difference": 1.01, "mean_absolute_difference_as_percent_of_the_mean_size": 9.3, "mean_absolute_difference_in_changes_between_members_as_percent_of_their_mean_size": 28.5}}}, {"quantity": "the path's highest free energy above the separate reactants at 25 °C, in kJ/mol", "methods_and_checks": ["Each cluster is a free molecule, whose name gives the bond that breaks after a dash, or as atoms 1 and 2 of its SMILES, and one step's rate isn't a film's etch rate. The functionals' values are def2-TZVPD single points by PySCF 2.15.1, in SMD water unless another continuum is named, on B3LYP-D4's structures, which a learned potential proposed, and with B3LYP-D4's vibrations. Any CCSD(T) is Psi4 1.11's DLPNO, with MP2's correction to the basis limit and ωB97M-V's solvation. The separate reactants are the cluster alone, and the etchant with its waters, each at 1 mol/L but for water, which is pure. Every method's barrier is along the path whose top is the lowest found by ωB97M-V, though it may start from a minimum beside that path, and every method's highest free energy is on that same path, which needn't be the lowest by the other methods. These calculations missed their check against measurements. ωB97M-V's barriers are 13 kJ/mol (17%) off on average for molecules in water, and order 49 of 53 clearly different pairs rightly, but its differences are about as far off as the measured ones are large. Against films' etch rates it's 27 kJ/mol (30%) off for Si, Ge and their compounds, and 44 (54%) too low for metals' oxides. It orders only 24 of 35 clear pairs of films rightly, and wrongly makes nitride faster than silica in dilute HF, and Ge slower than Si in H₂O₂.", {"for": ["OH⁻"], "about": "Water's own path also runs in such a bath, so a barrier above water's doesn't mean that this etchant slows the step."}, {"for": ["H₂O₂, as an oxidant", "HO₂⁻, as an oxidant", "peracetic acid, as an oxidant"], "about": "In our oxidations by peroxides, ωB97M-V is on average 14 kJ/mol (about 12% of the barrier) above CCSD(T) at 100 highest saddles whose O–O is over 1.7 Å, by up to 49, but on average level with it at 292 shorter ones. So a barrier with a long O–O is probably too high, and its choice between two mechanisms with unlike O–O lengths is unreliable."}, {"for": ["H₂O₂, as an oxidant", "HO₂⁻, as an oxidant", "peracetic acid, as an oxidant"], "about": "The products' complex is the lowest oxidised form that was found, which may lie further steps beyond the last saddle."}], "members": [{"member": "water", "ωB97M-V": 89.2, "PBE0-D3(BJ)": 83.0, "r²SCAN-D4": 78.8, "LC-ωPBE-D3(BJ)": 101.6, "ωB97M-V in C-PCM": 93.6}, {"member": "OH⁻", "ωB97M-V": 39.8, "PBE0-D3(BJ)": 45.6, "r²SCAN-D4": 38.1, "LC-ωPBE-D3(BJ)": 47.3, "ωB97M-V in C-PCM": 36.0}, {"member": "HF", "ωB97M-V": 61.5, "PBE0-D3(BJ)": 66.2, "r²SCAN-D4": 65.2, "LC-ωPBE-D3(BJ)": 85.9, "ωB97M-V in C-PCM": 72.8}, {"member": "F⁻", "ωB97M-V": 38.6, "PBE0-D3(BJ)": 46.0, "r²SCAN-D4": 37.9, "LC-ωPBE-D3(BJ)": 59.1, "ωB97M-V in C-PCM": 36.9}, {"member": "HF₂⁻", "ωB97M-V": 66.2, "PBE0-D3(BJ)": 66.6, "r²SCAN-D4": 61.1, "LC-ωPBE-D3(BJ)": 75.4, "ωB97M-V in C-PCM": 61.8}, {"member": "H₂O₂, as an oxidant", "ωB97M-V": 97.7, "PBE0-D3(BJ)": 84.9, "r²SCAN-D4": 65.2, "LC-ωPBE-D3(BJ)": 121.2, "ωB97M-V in C-PCM": 93.4}, {"member": "HO₂⁻, as an oxidant", "ωB97M-V": 31.4, "PBE0-D3(BJ)": 35.8, "r²SCAN-D4": 29.9, "LC-ωPBE-D3(BJ)": 50.7, "ωB97M-V in C-PCM": 26.0}, {"member": "peracetic acid, as an oxidant", "ωB97M-V": 79.7, "PBE0-D3(BJ)": 71.0, "r²SCAN-D4": 60.0, "LC-ωPBE-D3(BJ)": 96.5, "ωB97M-V in C-PCM": 92.0}], "agreement": {"margin": 4.0, "all methods": {"on_each_member's_sign": {"agree": 8, "disagree": 0}, "on_each_pair's_order": {"agree": 19, "disagree": 3, "too_close_to_tell": 6}}, "PBE0-D3(BJ) against ωB97M-V": {"on_each_member's_sign": {"agree": 8, "disagree": 0}, "on_each_pair's_order": {"agree": 25, "disagree": 0, "too_close_to_tell": 3}, "mean_difference": -0.625, "mean_absolute_difference_as_percent_of_the_mean_size": 10.0, "mean_absolute_difference_in_changes_between_members_as_percent_of_their_mean_size": 29.8}, "r²SCAN-D4 against ωB97M-V": {"on_each_member's_sign": {"agree": 8, "disagree": 0}, "on_each_pair's_order": {"agree": 22, "disagree": 3, "too_close_to_tell": 3}, "mean_difference": -8.49, "mean_absolute_difference_as_percent_of_the_mean_size": 14.9, "mean_absolute_difference_in_changes_between_members_as_percent_of_their_mean_size": 45.0}, "LC-ωPBE-D3(BJ) against ωB97M-V": {"on_each_member's_sign": {"agree": 8, "disagree": 0}, "on_each_pair's_order": {"agree": 25, "disagree": 1, "too_close_to_tell": 2}, "mean_difference": 16.7, "mean_absolute_difference_as_percent_of_the_mean_size": 26.5, "mean_absolute_difference_in_changes_between_members_as_percent_of_their_mean_size": 25.7}, "ωB97M-V in C-PCM against ωB97M-V": {"on_each_member's_sign": {"agree": 8, "disagree": 0}, "on_each_pair's_order": {"agree": 23, "disagree": 1, "too_close_to_tell": 4}, "mean_difference": 1.05, "mean_absolute_difference_as_percent_of_the_mean_size": 9.4, "mean_absolute_difference_in_changes_between_members_as_percent_of_their_mean_size": 27.4}}}, {"quantity": "the free energy of the whole reaction with the neutral reagent, between separate molecules with no explicit water at 25 °C, in kJ/mol", "methods_and_checks": ["Each cluster is a free molecule, whose name gives the bond that breaks after a dash, or as atoms 1 and 2 of its SMILES, and one step's rate isn't a film's etch rate. The functionals' values are def2-TZVPD single points by PySCF 2.15.1, in SMD water unless another continuum is named, on B3LYP-D4's structures, which a learned potential proposed, and with B3LYP-D4's vibrations. Any CCSD(T) is Psi4 1.11's DLPNO, with MP2's correction to the basis limit and ωB97M-V's solvation. The separate reactants are the cluster alone, and the etchant with its waters, each at 1 mol/L but for water, which is pure.", "Against eight measured equilibria, ωB97M-V's net reactions are 28 kJ/mol (109%) too favourable for the four in which HF replaces a borate's OH, and 6 (47%) off on average for the rest.", {"for": ["HF"], "about": "Against the NBS tables (Wagman et al., J. Phys. Chem. Ref. Data 11, Suppl. 2, 1982), ωB97M-V in SMD hydrates a lone HF 14 kJ/mol (43%) too weakly, and a water 4 kJ/mol (16%) too strongly, which by itself makes the side with HF too high."}], "members": [{"member": "water", "ωB97M-V": -103.3, "PBE0-D3(BJ)": -81.1, "r²SCAN-D4": -95.8, "LC-ωPBE-D3(BJ)": -87.2, "CCSD(T)": -98.3, "ωB97M-V in C-PCM": -108.3}, {"member": "HF", "ωB97M-V": -137.2, "PBE0-D3(BJ)": -113.2, "r²SCAN-D4": -131.1, "LC-ωPBE-D3(BJ)": -120.0, "CCSD(T)": -132.4, "ωB97M-V in C-PCM": -139.7}, {"member": "H₂O₂, as an oxidant", "ωB97M-V": -503.6, "PBE0-D3(BJ)": -476.1, "r²SCAN-D4": -490.9, "LC-ωPBE-D3(BJ)": -491.6, "CCSD(T)": -511.9, "ωB97M-V in C-PCM": -503.8}, {"member": "peracetic acid, as an oxidant", "ωB97M-V": -507.0, "PBE0-D3(BJ)": -477.1, "r²SCAN-D4": -484.8, "LC-ωPBE-D3(BJ)": -496.0, "CCSD(T)": -512.5, "ωB97M-V in C-PCM": -505.3}], "agreement": {"margin": 4.0, "all methods": {"on_each_member's_sign": {"agree": 4, "disagree": 0}, "on_each_pair's_order": {"agree": 5, "disagree": 1}}, "PBE0-D3(BJ) against ωB97M-V": {"on_each_member's_sign": {"agree": 4, "disagree": 0}, "on_each_pair's_order": {"agree": 5, "disagree": 0, "too_close_to_tell": 1}, "mean_difference": 25.9, "mean_absolute_difference_as_percent_of_the_mean_size": 8.3, "mean_absolute_difference_in_changes_between_members_as_percent_of_their_mean_size": 1.7}, "r²SCAN-D4 against ωB97M-V": {"on_each_member's_sign": {"agree": 4, "disagree": 0}, "on_each_pair's_order": {"agree": 5, "disagree": 0, "too_close_to_tell": 1}, "mean_difference": 12.1, "mean_absolute_difference_as_percent_of_the_mean_size": 3.9, "mean_absolute_difference_in_changes_between_members_as_percent_of_their_mean_size": 3.4}, "LC-ωPBE-D3(BJ) against ωB97M-V": {"on_each_member's_sign": {"agree": 4, "disagree": 0}, "on_each_pair's_order": {"agree": 5, "disagree": 0, "too_close_to_tell": 1}, "mean_difference": 14.1, "mean_absolute_difference_as_percent_of_the_mean_size": 4.5, "mean_absolute_difference_in_changes_between_members_as_percent_of_their_mean_size": 1.4}, "CCSD(T) against ωB97M-V": {"on_each_member's_sign": {"agree": 4, "disagree": 0}, "on_each_pair's_order": {"agree": 5, "disagree": 0, "too_close_to_tell": 1}, "mean_difference": -1.0, "mean_absolute_difference_as_percent_of_the_mean_size": 1.9, "mean_absolute_difference_in_changes_between_members_as_percent_of_their_mean_size": 3.2}, "ωB97M-V in C-PCM against ωB97M-V": {"on_each_member's_sign": {"agree": 4, "disagree": 0}, "on_each_pair's_order": {"agree": 5, "disagree": 0, "too_close_to_tell": 1}, "mean_difference": -1.5, "mean_absolute_difference_as_percent_of_the_mean_size": 0.8, "mean_absolute_difference_in_changes_between_members_as_percent_of_their_mean_size": 1.4}}}]}